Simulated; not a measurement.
{"formula": "KSrVO4", "space_group": "Pnma", "property": "spin–orbit splittings at the band edges", "method": {"name": "r²SCAN with spin–orbit coupling", "program": "dft", "known_error": "In our tests on 11 semiconductors with no atom heavier than tellurium, r²SCAN's split-off energies were typically 5% under the measured ones (in Carrier and Wei, arXiv:cond-mat/0403409), while its gaps are usually too narrow, and its spin splittings have had only one test against measurement (Sakano et al., arXiv:1205.3005)."}, "notes": ["The bands, and so the gap, were made self-consistent with spin–orbit coupling, with no atom moved.", "The crystal has an inversion, which with time reversal keeps every level twofold, so no band's spins are split.", "Coordinates of k are in the reciprocal axes of the conventional cell.", "The remaining notes are on the crystal's structure and ground state.", "In a chromate or an alkali metal's vanadate, the gap in r²SCAN can be too wide, as four were by 15 to 23% in our tests."], "structure": {"cell": {"a": 7.437, "b": 5.815, "c": 9.974}, "sites": [["K", "4c", 0.1531, 0.25, 0.0782], ["Sr", "4c", -0.0007, 0.25, 0.699], ["V", "4c", 0.2234, 0.25, 0.4168], ["O", "4c", 0.3173, 0.25, 0.5742], ["O", "4c", 0.4977, 0.25, 0.0636], ["O", "8d", 0.213, 0.5076, 0.831]], "relaxed_in": "r²SCAN", "starting_structure": "a measured one from the Crystallography Open Database"}, "values": {"r²SCAN_gap_without_the_coupling_eV": 4.28, "r²SCAN_gap_with_the_coupling_eV": 4.28, "valence_top_at": "near k = (0.17, 0, 0)", "conduction_bottom_at": "near k = (0, 0.17, 0)", "valence_spin_splitting_meV": 0, "valence_spin_splitting_coefficient_α_eV_Å": 0, "conduction_spin_splitting_meV": 0, "conduction_spin_splitting_coefficient_α_eV_Å": 0}, "ground_state": {"method": "r²SCAN", "program": "dft", "energy_above_hull_meV_per_atom": 0, "magnetic_order": "none"}, "notes_on_the_results": {"notes": ["Without the coupling, neither edge is a threefold level that lies clear of the other bands, so no split-off energy is given."]}, "run_times": {"this_property": ["r²SCAN+SOC single point with band energies (28 atoms, 24 k-points, with a search for the band edges over many further k-points): 29 s on 16 vCPUs (AMD EPYC)."]}}